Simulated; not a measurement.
{"formula": "Ra2MnNbO6", "space_group": "I4/mmm", "property": "relaxed structure and formation energy", "method": {"name": "r²SCAN+U (U = 1.7 eV on Mn)", "program": "dft", "known_error": "On oxides and halides with a U in our tests, it missed measured formation enthalpies by 0.03 eV per atom and volumes by 1% on average."}, "notes": ["DFT took every step of the relaxation. No distortion of lower symmetry was looked for, except any that an order of spins or orbitals brings, so the crystal may be unstable against one.", "The values with spin–orbit coupling rest on a further run, with no atom moved and the spins started along c. All the others leave it out.", "The hull is built from a list of measured and predicted phases of these elements, in the same method. Most of those were relaxed by a learned potential and then loosely by DFT, which in a few left the potential's cell as it was.", "The energies of the metals with a U, and of O₂, F₂ and Cl₂, each have a shift that is fitted to measured formation enthalpies.", "A label such as O1 counts that element's sites, in the structure's order.", "The formation energy is relative to bcc Ra, Mn's fitted energy, bcc Nb and O₂'s fitted energy.", "Nearly all the compounds of Ra from which the hull is built are copies of like elements' compounds, so a missing competing phase is likelier than usual.", "Radium has no stable isotope, so this crystal is radioactive.", "Its gap is called direct or indirect in the zone of the magnetic cell, which is twice as large as the crystal's primitive cell and folds its bands.", "In our tests on oxides, the gap in r²SCAN with a U missed measured ones by 0.5 eV on average, and was about as often too wide as too narrow.", "r²SCAN+U can choose the wrong magnetic order, or give one to a crystal that really has none."], "caution": "Some of these results are doubtful; see the notes after them.", "values": {"formation_energy_eV_per_atom": -2.902, "energy_above_hull_meV_per_atom": 29, "band_gap_eV": 1.25, "gap_is_direct": false, "least_direct_gap_eV": 1.57, "density_g_per_cm3": 8.17, "volume_Å3_per_atom": 14.14, "magnetic_order": "antiferromagnetic", "kind_of_order_is_decided_in_this_method": true, "net_moment_μB_per_formula_unit": 0.0, "formation_energy_with_spin_orbit_eV_per_atom": -2.901, "band_gap_with_spin_orbit_eV": 1.25, "dimensions_of_bonding": 3, "is_polar": false, "nearest_neighbours_Å": {"Mn–O": 1.96, "Nb–O": 1.96, "Ra–O": 2.83}, "neighbours": {"Ra": "12 O (4 at 2.83 and 8 at 2.98 Å) [RaO₁₂ cuboctahedron]", "Mn": "6 O (4 at 1.96 and 2 at 2.47 Å) [MnO₆ octahedron, uneven bonds]", "Nb": "6 O (2 at 1.96 and 4 at 2.04 Å) [NbO₆ octahedron]", "O1": "1 Nb at 1.96 Å, 1 Mn at 2.47 Å (Nb–O–Mn 180°) and 4 Ra at 2.83 Å", "O2": "1 Mn at 1.96 Å, 1 Nb at 2.04 Å (Mn–O–Nb 180°) and 4 Ra at 2.98 Å"}, "shortest_distances_of_other_pairs_Å": {"Ra–Mn": 3.59, "Ra–Nb": 3.59, "Ra–Ra": 3.99, "Mn–Nb": 3.99}, "lowest_mixture_of_other_formulas": [{"formula": "Ra3MnNb2O9", "space_group": "P-3m1", "share_of_atoms": 0.75, "formation_energy_eV_per_atom": -3.078, "structure_is_by_analogy": true}, {"formula": "RaMnO3", "space_group": "P6_3/mmc", "share_of_atoms": 0.25, "formation_energy_eV_per_atom": -2.487, "structure_is_by_analogy": true}], "energy_above_that_mixture_meV_per_atom": 29}, "structure": {"cell": {"a": 5.645, "c": 8.876}, "sites": [["Ra", "4d", 0, 0.5, 0.25], ["Mn", "2a", 0, 0, 0], ["Nb", "2b", 0, 0, 0.5], ["O", "4e", 0, 0, 0.2788], ["O", "8h", 0.245, 0.245, 0]], "relaxed_in": "r²SCAN+U (U = 1.7 eV on Mn)", "before_relaxation": {"source": "a guess, made by putting other elements into another crystal's structure, with its cell estimated from like compounds, by learned potentials and a fit to DFT's volumes", "space_group": "I4/mmm", "cell": {"a": 5.79, "c": 8.46}, "sites": [["Ra", "4d", 0, 0.5, 0.25], ["Mn", "2a", 0, 0, 0], ["Nb", "2b", 0, 0, 0.5], ["O", "4e", 0, 0, 0.2688], ["O", "8h", 0.2438, 0.2438, 0]]}}, "notes_on_the_results": {"notes": ["Through its 12 O, Ra shares faces with 6 Ra, 4 Mn and 4 Nb, and corners with 12 Ra. Through its 6 O, Mn shares faces with 8 Ra, and corners with 6 Nb. Through its 6 O, Nb shares faces with 8 Ra, and corners with 6 Mn.", "Another structure of this formula, one built by analogy with a form of Ba₂MnNbO₆, in space group C2/c, lies 4 meV per atom above the crystal, which counts as a tie, and has nearly the same volume.", "The relaxed crystal is itself among the listed phases, one built by analogy with a form of Ba₂MnNbO₆.", "In rougher runs, whose k-points may differ, another magnetic order lies only 1.0 meV per Mn above the one that is given, and has a gap in r²SCAN+U that is about 0.7 eV wider.", "Occupations of the d shells' natural orbitals, out of 1 for each spin, with U = 1.7 eV on Mn: Mn, majority 1.00 × 2, 0.99, 0.98, 0.45 and minority 0.25, 0.11, 0.10, 0.08 × 2.", "The electrons with a U may settle in several states, and this is the lowest that a search found in this cell."]}, "run_times": {"relaxation_and_ground_state": ["r²SCAN+U single point, 11 runs (spin-polarised): from 8 s (10 atoms, 75 k-points) to 50 s (10 atoms, 432 k-points) on 4 vCPUs, summing to 4.1 min.", "r²SCAN+U single point (20 atoms, 216 k-points, spin-polarised): 18 s on 16 vCPUs (AMD EPYC).", "r²SCAN+U search for the lowest filling of the orbitals, 2 runs (spin-polarised, light settings): 6 s (10 atoms, 16 k-points) and 17 s (20 atoms, 8 k-points) on 4 vCPUs.", "r²SCAN+U relaxation (10 atoms, 5×5×5 k-mesh, spin-polarised, 12 steps): 1.9 min on 4 vCPUs (AMD EPYC).", "r²SCAN+U single point with band energies, 2 runs (20 atoms, 216 k-points, spin-polarised): 20 s (bands at 28 k-points) and 53 s (bands at 54 k-points) on 16 vCPUs.", "r²SCAN+U single point with band energies (20 atoms, 32 k-points, bands at 10 k-points, spin-polarised): 30 s on 4 vCPUs (AMD EPYC).", "r²SCAN+U+SOC single point with band energies (20 atoms, 32 k-points, bands at 10 k-points): 3.2 min on 16 vCPUs (Intel Xeon).", "Together these used 1.7 vCPU-hours."]}}